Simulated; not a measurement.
{"formula": "Ba2ZrTiS6", "space_group": "R-3m", "property": "band gap", "method": {"name": "HSE06, without phonons or spin–orbit coupling, but for the values that name the coupling", "program": "dft"}, "notes": ["The change that spin–orbit coupling makes to the gap is from HSE06 made self-consistent with it."], "structure": {"cell": {"a": 6.932, "c": 35.149}, "sites": [["Ba", "6c", 0, 0, 0.1271], ["Ba", "6c", 0, 0, 0.2918], ["Zr", "6c", 0, 0, 0.4128], ["Ti", "3a", 0, 0, 0], ["Ti", "3b", 0, 0, 0.5], ["S", "18h", 0.1618, 0.8382, 0.0397], ["S", "18h", 0.1646, 0.8354, 0.459]], "relaxed_in": "r²SCAN", "starting_structure": "a calculated one from the Alexandria database"}, "values": {"band_gap_eV": 0.65, "gap_type": "direct", "valence_top_at": "Γ", "conduction_bottom_at": "Γ", "least_direct_gap_eV": 0.65, "band_gap_with_spin_orbit_eV": 0.64, "least_direct_gap_with_spin_orbit_eV": 0.64}, "ground_state": {"method": "r²SCAN", "program": "dft", "energy_above_hull_meV_per_atom": 41, "band_gap_eV": 0.17, "magnetic_order": "none"}, "notes_on_the_results": {"on_the_method": {"known_error": "In our tests on 27 semiconductors to which it gave under 1 eV, HSE06 missed the measured gap by 0.2 eV on average."}}, "run_times": {"this_property": ["HSE06 single point (20 atoms, 32 k-points): 24 s on 16 vCPUs (AMD EPYC).", "HSE06 single point, 2 runs (20 atoms): 41 s (16 k-points) and 1.7 min (32 k-points) on 16 vCPUs (AMD EPYC).", "HSE06 single point with band energies, 3 runs (20 atoms): from 25 s (16 k-points, bands at 2 k-points) to 45 s (32 k-points, bands at 3 k-points) on 16 vCPUs (AMD EPYC), summing to 97 s.", "r²SCAN+SOC single point with band energies (20 atoms, 36 k-points, with a search for the band edges over many further k-points): 17 s on 16 vCPUs (AMD EPYC).", "HSE06+SOC single point (20 atoms, 16 k-points): 1.7 min on 16 vCPUs (AMD EPYC).", "HSE06+SOC single point with band energies (20 atoms, 16 k-points, bands at 3 k-points): 2.9 min on 32 vCPUs (AMD EPYC).", "Together these used 3.3 vCPU-hours."]}}